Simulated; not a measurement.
{"formula": "Sc2IrPdGa4", "space_group": "Amm2", "property": "Bader charges", "method": {"name": "r²SCAN, with Bader's analysis of the density", "program": "our DFT code", "known_error": "In our tests on over 100 crystals, our DFT code's and VASP's mean charges of an element differed by 0.01 e in the median, and by about 0.3 e at most, in perchlorates, where our DFT code's match a calculation with all the electrons."}, "notes": ["Sites are numbered by element in the order of the structure's list, and are given only where an element's atoms differ by 0.05 e or more.", "A Bader charge is not an oxidation state: in a salt it's usually smaller, and in an alloy it also counts how the atoms share the space.", "Our own script averages the atoms' charges, and gives any maximum of the density on a bond between two like atoms of a non-metal or metalloid to those atoms.", "Electrons between the atoms, as in an electride, count as an atom's unless the density has a maximum there.", "The values leave out spin–orbit coupling."], "structure": {"cell": {"a": 6.507, "b": 4.216, "c": 9.749}, "sites": [["Sc", "2a", 0, 0, 0], ["Sc", "2b", 0.5, 0, 0.167], ["Ir", "2a", 0, 0, 0.2872], ["Pd", "2b", 0.5, 0, 0.8803], ["Ga", "4c", 0.1999, 0, 0.7129], ["Ga", "4c", 0.3004, 0, 0.4534]], "relaxed_in": "r²SCAN", "starting_structure": "a calculated one from the Open Quantum Materials Database"}, "values": {"mean_charges_e": {"Sc": 1.61, "Ir": -1.74, "Pd": -1.26, "Ga": -0.06}, "charges_of_unlike_sites_e": {"Ga1": -0.02, "Ga2": -0.09}, "mean_basin_volumes_Å3": {"Sc": 11.4, "Ir": 24.3, "Pd": 21.1, "Ga": 16.4}}, "ground_state": {"method": "r²SCAN", "program": "our DFT code", "energy_above_hull_meV_per_atom": 11, "magnetic_order": "none"}, "run_times": {"this_property": ["Our DFT code, r²SCAN single point with Bader charges (8 atoms, 750 k-points): 68 s on 4 vCPUs (AMD EPYC)."]}}